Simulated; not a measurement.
{"formula": "Sr2YbReO6", "space_group": "Fm-3m", "property": "surface energy and work function", "of": {"face": "(3 1 1)", "terminations": ["Sr (out of SrO2), with O at 0.11 Å, Yb at 0.62 Å, O at 1.12 Å, SrO2 at 1.26 Å and Re at 1.86 Å beneath it as cut", "2 O (out of SrO2), with Re at 0.58 Å beneath it as cut"]}, "method": {"name": "r²SCAN on a slab", "program": "dft", "known_error": "In our r²SCAN tests on four faces of Fe and Ni, work functions were 0.25 to 1.0 eV too low, and Fe's mean surface energy matched measurement; other magnets' are untested."}, "notes": ["The slab was started in the crystal's magnetic order, and no other was tried at the face.", "Its f electrons can settle in other orbitals than the crystal's, which isn't checked directly. In our tests that moved a metal's surface energy by about 0.1 J/m², and made an oxide's far too high.", "The surface stress is rough: in our test on one face of a metal, it went from 0.8 to 1.9 N/m with the mesh and the thickness.", "The moments are sizes, for each element's outermost atoms, however deep those lie. Each is within a sphere whose radius is about 0.4 of its atom's shortest bond, so a change in that bond at the face changes the value by that alone.", "The cut shares one plane's atoms unevenly between the two sides, and a face that ends in a whole plane can have very different values.", "The cut breaks 25.0 Sr–O (2.90 to 2.91 Å), 7.1 Yb–O (2.17 to 2.18 Å) and 1.8 Re–O (1.93 Å) bonds per nm², for the two new faces together.", "The slab's two sides differ, so its energy and stress are their means, and any pair of numbers is in the order of the terminations.", "The slab is bare and stoichiometric. A learned potential (PET-OMat) chose its cut and starting positions, from which r²SCAN relaxed it, with its middle held. A reconstruction may have been missed, and no other thickness was tried.", "The values leave out spin–orbit coupling.", "The remaining notes are on the crystal's structure and ground state.", "A real form can lie above another if it is made at high pressure or temperature. DFT can also misrank two forms, as r²SCAN puts rutile above anatase, and hcp Co above bcc.", "r²SCAN binds trivalent Yb too weakly, by about 0.6 eV for each Yb atom beyond its usual error, and divalent YbCl₂ by 0.4, in our tests against measurement. It also puts Yb's filled 4f levels too high, which narrows the gap of a compound of divalent Yb or closes it.", "r²SCAN can give a metal moments that are too large, or that the real one lacks, and can choose the wrong order."], "caution": "Some of these results are doubtful; see the notes after them.", "values": {"mean_surface_energy_J_per_m2": 1.18, "work_function_eV": [2.18, 3.9], "mean_tensile_surface_stress_averaged_over_directions_N_per_m": 0.3, "outer_atoms_move_out_from_slab_middle_A": [{"Sr": -0.27}, {"O": {"least": -0.68, "greatest": 0.74}}], "moment_within_spheres_of_topmost_atoms_μB": [{"Yb": 0.34, "Re": 0.78}, {"Yb": 0.53, "Re": 0.28}], "their_moment_within_spheres_in_the_crystal_μB": [{"Yb": 0.65, "Re": 0.76}, {"Yb": 0.65, "Re": 0.76}]}, "structure": {"cell": {"a": 8.214}, "sites": [["Sr", "8c", 0.25, 0.25, 0.25], ["Yb", "4a", 0, 0, 0], ["Re", "4b", 0.5, 0.5, 0.5], ["O", "24e", 0.2645, 0, 0]], "relaxed_in": "r²SCAN", "starting_structure": "a calculated one from the Materials Project", "slab": {"atoms": 50, "thickness_A": 12.4, "surface_cell": {"a": 5.81, "b": 10.05, "gamma": 73.4}}}, "ground_state": {"method": "r²SCAN", "program": "dft", "energy_above_hull_meV_per_atom": 42, "magnetic_order": "ferrimagnetic", "kind_of_order_is_decided_in_this_method": false}, "notes_on_the_results": {"notes": ["Relaxing moves O atoms by up to 1.7 Å, so the values are of a face that has rearranged, and may no longer end as it was cut.", "Relaxed in a learned potential, the crystal itself gains a little by distorting, which may have lowered this surface energy by up to 0.11 J/m².", "Another cut of this face gives 1.3 J/m², as the mean of its two sides.", "Another cut of this face gives 1.15 J/m², as the mean of its two sides.", "The remaining notes are on the crystal's structure and ground state.", "The crystal lies 42 meV per atom above another structure of this formula, one built by analogy with a form of Sr₂CaReO₆, in space group P2_1/c.", "The magnetic order is undecided, since the lowest states are too close to rank with confidence.", "A distortion to a lower symmetry strains the crystal by up to 0.2%, which is averaged out in the structure that is given.", "With an open 4f shell on Yb, the crystal may really have a gap: in our tests r²SCAN left none in NaYbS₂, to which HSE06 gave 2.2 eV.", "The ground state leaves out spin–orbit coupling, which is strong on Re, and can change or remove the moments, and with them the order and any gap."]}, "run_times": {"this_property": ["The learned potential PET-OMat, first guess at the structure, which DFT may not use (10 atoms): 12 s on 4 vCPUs (AMD EPYC).", "The learned potential PET-OMat, screening and relaxations of candidate slabs, 4 runs (at most 96 atoms): from 88 s (1 face) to 7.3 min (7 faces) on 16 vCPUs (AMD EPYC), summing to 16 min.", "r²SCAN relaxation in a fixed cell, 6 runs (spin-polarised, cell with vacuum): from 2.0 min (30 atoms, 49 k-points, 10 steps) to 13 min (50 atoms, 28 k-points, 11 steps) on 16 vCPUs, summing to 48 min.", "r²SCAN single point, 10 runs (spin-polarised): from 67 s (10 atoms, 1,400 k-points) to 5.9 min (60 atoms, 60 k-points, cell with vacuum) on 16 vCPUs, summing to 32 min.", "Together these used 25 vCPU-hours.", "These runs were for 6 cuts of its faces together."]}}